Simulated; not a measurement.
{"formula": "Ba4Ti2IrO10", "space_group": "Cmce", "property": "Mössbauer parameters", "of": {"nucleus": "193Ir"}, "method": {"name": "r²SCAN", "program": "dft", "known_error": "These runs use the DFT code's usual PAW data, as the ground state did."}, "notes": ["The hyperfine field rests on the calculated magnetic order, leaves out its orbital and dipolar parts, which can be as large, and isn't given as a value. It has hardly been tested at this nucleus, and may be several times off.", "Spin–orbit coupling is left out, which can move the gradients at and beside Ir. In our tests it moved some heavy elements' by next to nothing, and Bi's in Bi₂Se₃ by over half.", "The gradients are those of the magnetic state, whose order, uneven filling of the orbitals or slight distortion can give a site a gradient or an asymmetry that the structure's symmetry forbids.", "The gradient at Ir depends on how its open d shell is filled, which spin–orbit coupling, left out here, can change. In our tests on four salts of Fe with nearly degenerate d orbitals, the splittings were mostly 1.6 to 3 times too large.", "The remaining notes are on the crystal's structure and ground state.", "The magnetic orders were compared without spin–orbit coupling, which is strong on Ir, and can change which is lowest.", "r²SCAN can choose the wrong magnetic order, or give one to a crystal that really has none."], "caution": "The crystal's structure or ground state is in some doubt; see the notes after the results.", "structure": {"cell": {"a": 5.811, "b": 13.402, "c": 13.032}, "sites": [["Ba", "8f", 0, 0.0312, 0.3603], ["Ba", "8f", 0, 0.2368, 0.1059], ["Ti", "8f", 0, 0.1359, 0.8458], ["Ir", "4a", 0, 0, 0], ["O", "8e", 0.25, 0.3807, 0.25], ["O", "8f", 0, 0.0363, 0.1479], ["O", "8f", 0, 0.2307, 0.3471], ["O", "16g", 0.226, 0.1103, 0.9624]], "relaxed_in": "r²SCAN", "starting_structure": "a guess, made by putting other elements into another crystal's structure, and relaxing or resizing it with learned potentials"}, "values": {"sites": {"Ir": {"isomer_shift_mm_per_s": -0.63, "quadrupole_splitting_mm_per_s": -4.9, "Vzz_1e21_V_per_m2": -29.3, "asymmetry": 0.73, "Vzz_axis": "at 89° to its shortest bond (to O)", "contact_hyperfine_field_T": null}}}, "ground_state": {"method": "r²SCAN", "program": "dft", "energy_above_hull_meV_per_atom": 0, "magnetic_order": "antiferromagnetic"}, "notes_on_the_results": {"notes": ["The parameters are for atoms at rest. Velocities are for the γ ray of 73 keV. The splitting has the sign of eQVzz, for the ground level's tabulated quadrupole moment Q of +751 mb (Stone, IAEA, INDC(NDS)-0833, 2021).", "At Ir the calculation gives a contact hyperfine field of size 25.0 T.", "By Löwdin's projections in the DFT code, Ir's d orbitals hold 7.05 electrons, and dxy + dx²−y² − (dxz + dyz)/2 − dz² is −0.31, with z along the axis of Vzz. These counts move charge from anions to cations, so they compare only between sites with like neighbours, and to about 0.03 electron. A positive imbalance makes Vzz more positive, but uneven p orbitals, which aren't counted, often outweigh it.", "The isomer shift is against Ir metal, from the density at the nucleus by a straight line that is fitted to the measured shifts of 7 sites. So few sites make the known error itself unsure, and five of them are complex ions, which we calculated in salts of our own choice.", "The remaining notes are on the crystal's structure and ground state.", "Without a U, the gap in r²SCAN of a compound with moments on an open d shell can be several times too narrow.", "We don't give the band gap with spin–orbit coupling, which is in doubt."]}, "run_times": {"this_property": ["r²SCAN single point with electric field gradients (68 atoms, 48 k-points, spin-polarised): 3.5 min on 16 vCPUs (Intel Xeon).", "r²SCAN single point (68 atoms, 48 k-points, spin-polarised): 13 min on 16 vCPUs (AMD EPYC).", "Together these used 4.3 vCPU-hours."]}}